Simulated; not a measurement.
{"formula": "ZrMnCo2Ir2Al2", "space_group": "P-4m2", "property": "orbital make-up of the electronic states", "method": {"name": "r²SCAN, with Löwdin's projections of the states", "program": "our DFT code", "known_error": "In our tests on 61 crystals, our DFT code and VASP agreed within 0.05 eV on a centre and 1 point on a share nine times in ten, but another choice of orbitals often changes a share by 10 to 60% of itself, and typically moves a centre by 0.1 eV, or by 0.3 for an early metal's d and 0.7 for a metal's p."}, "notes": ["Our DFT code projects the states on free atoms' orbitals, made orthogonal by Löwdin's method, and our own script averages over energy, so counts and shares are approximate.", "A shell's centre is the mean energy of the middle 80% of its filled states, over all its element's atoms, and its marks are the means around their 10% and 90% points. Its count includes its share of the bonds, so a formally empty shell has one too.", "Energies are from the Fermi level, and states are counted down to −12 eV, or −17 for Zr 4d and Al 3p. A shell may have gaps between its marks, so its centre is a mean and needn't be a level. Weight in a distant band can pull a mark far out, and the centre too.", "Densities of states are of both spins, and are converged to about 5%, except beside narrow peaks and in dips. Those at the Fermi level are averaged over about 0.1 eV, so beside a steep edge they take in its tail.", "The rest of the states lies in shells that aren't named, such as most elements' outer s, or in no orbital, as between the atoms. Most metals' empty p shells aren't projected on, so their neighbours' counts and shares take in part of that weight.", "These states are calculated without spin–orbit coupling, which would split Ir 5d.", "The remaining notes are on the crystal's structure and ground state.", "r²SCAN puts the magnetic metals Cr, Fe and Co too low in energy beside many of their compounds, so one that has been made can seem unstable, most of all where that element is among its competing phases.", "r²SCAN can give a metal moments that are too large, or that the real one lacks, and can choose the wrong order."], "values": {"filled_shells": {"Zr 4d": {"electrons_per_atom": 3.2, "centre_eV": -3.2, "lower_mark_eV": -5.9, "upper_mark_eV": -1.0}, "Mn 3d": {"electrons_per_atom": 5.6, "centre_eV": -2.46, "lower_mark_eV": -4.7, "upper_mark_eV": -0.7}, "Co 3d": {"electrons_per_atom": 7.9, "centre_eV": -1.8, "lower_mark_eV": -3.8, "upper_mark_eV": -0.7}, "Ir 5d": {"electrons_per_atom": 8.1, "centre_eV": -3.31, "lower_mark_eV": -5.1, "upper_mark_eV": -1.3}, "Al 3p": {"electrons_per_atom": 2.4, "centre_eV": -3.72, "lower_mark_eV": -6.4, "upper_mark_eV": -0.9}}, "states_at_the_fermi_level_per_eV_per_atom": 0.18, "mean_states_per_eV_per_atom_in_ranges_from_the_fermi_level": {"−1.5 to 0 eV": 1.07, "−0.3 to 0 eV": 0.21, "0 to 0.3 eV": 0.17, "0 to 1.5 eV": 0.26}, "shares_at_the_fermi_level_percent": {"Co 3d": 25, "Ir 5d": 22, "Mn 3d": 16, "Al 3p": 14, "Zr 4d": 10, "the rest": 13}, "states_at_the_fermi_level_per_eV_per_atom_of_its_element": {"Zr 4d": 0.15, "Mn 3d": 0.23, "Co 3d": 0.18, "Ir 5d": 0.16, "Al 3p": 0.1}}, "structure": {"cell": {"a": 4.247, "c": 6.157}, "sites": [["Zr", "1a", 0, 0, 0], ["Mn", "1c", 0.5, 0.5, 0.5], ["Co", "2g", 0, 0.5, 0.2665], ["Ir", "2g", 0, 0.5, 0.7381], ["Al", "1b", 0.5, 0.5, 0], ["Al", "1d", 0, 0, 0.5]], "relaxed_in": "r²SCAN", "starting_structure": "a calculated one from the Open Quantum Materials Database"}, "ground_state": {"method": "r²SCAN", "program": "our DFT code", "energy_above_hull_meV_per_atom": 6, "magnetic_order": "ferromagnetic"}, "notes_on_the_results": {"notes": ["Within 1.5 eV of the Fermi level the density of states, per eV and atom and averaged over about 0.1 eV, is highest (1.98) at −1.45 eV. It stays above half of that from −2.12 to −0.58 eV, which reaches beyond those 1.5 eV. Within 1.5 eV of the Fermi level it is lowest (0.16) at +0.20 eV."]}, "run_times": {"this_property": ["Our DFT code, r²SCAN single point with density of states (8 atoms, 486 k-points, 2,816-point k-mesh for the density of states, spin-polarised): 48 s on 16 vCPUs (AMD EPYC)."]}}